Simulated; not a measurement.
{"formula": "Ga2SiO4F2", "space_group": "Pnma", "property": "spin–orbit splittings at the band edges", "method": {"name": "r²SCAN with spin–orbit coupling", "program": "dft", "known_error": "In our tests on 11 semiconductors with no atom heavier than tellurium, r²SCAN's split-off energies were typically 5% under the measured ones (in Carrier and Wei, arXiv:cond-mat/0403409), while its gaps are usually too narrow, and its spin splittings have had only one test against measurement (Sakano et al., arXiv:1205.3005)."}, "notes": ["The bands, and so the gap, were made self-consistent with spin–orbit coupling, with no atom moved.", "The crystal has an inversion, which with time reversal keeps every level twofold, so no band's spins are split.", "The remaining notes are on the crystal's structure and ground state.", "The gap in r²SCAN is typically 20 to 30% too narrow, by our tests."], "structure": {"cell": {"a": 9.043, "b": 8.64, "c": 4.748}, "sites": [["Ga", "8d", 0.1287, 0.0843, 0.0992], ["Si", "4c", 0.4388, 0.25, 0.8965], ["O", "4c", 0.0269, 0.25, 0.3008], ["O", "4c", 0.2593, 0.25, 0.9556], ["O", "8d", 0.0111, 0.5954, 0.2172], ["F", "8d", 0.2483, 0.5648, 0.918]], "relaxed_in": "r²SCAN", "starting_structure": "a guess, made by putting other elements into another crystal's structure, and relaxing or resizing it with learned potentials"}, "values": {"r²SCAN_gap_without_the_coupling_eV": 4.9, "r²SCAN_gap_with_the_coupling_eV": 4.9, "valence_top_at": "Γ", "conduction_bottom_at": "Γ", "valence_spin_splitting_meV": 0, "valence_spin_splitting_coefficient_α_eV_Å": 0, "conduction_spin_splitting_meV": 0, "conduction_spin_splitting_coefficient_α_eV_Å": 0}, "ground_state": {"method": "r²SCAN", "program": "dft", "energy_above_hull_meV_per_atom": 0, "magnetic_order": "none"}, "notes_on_the_results": {"notes": ["Without the coupling, neither edge is a threefold level that lies clear of the other bands, so no split-off energy is given."]}, "run_times": {"this_property": ["r²SCAN+SOC single point with band energies (36 atoms, 24 k-points, with a search for the band edges over many further k-points): 23 s on 16 vCPUs (AMD EPYC)."]}}